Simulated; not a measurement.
{"formula": "Ca3Fe2O5Cl2", "space_group": "I4/mmm", "property": "surface energy and band edges", "of": {"face": "(1 0 1)", "terminations": ["FeO, with O at 0.33 Å beneath it as cut", "Cl, with Ca at 0.53 Å beneath it as cut"]}, "method": {"name": "r²SCAN+U+rVV10 (U = 2.5 eV on Fe) on a slab", "program": "dft"}, "notes": ["The cut breaks 13.4 Ca–O (2.40 to 2.88 Å), 8.9 Ca–Cl (2.96 Å), 4.5 Fe–O (1.95 Å) and 2.2 Fe–Cl (2.82 Å) bonds per nm², for the two new faces together.", "The slab's two sides differ, so its energy and stress are their means, and any pair of numbers is in the order of the terminations.", "With a U, the d or f electrons at a face may have several states, and no other was sought.", "The slab is bare and stoichiometric. A learned potential (PET-OMat) chose its cut and starting positions, from which r²SCAN+U+rVV10 relaxed it, with its middle held.", "The remaining notes are on the crystal's structure and ground state.", "In our tests on oxides, the gap in r²SCAN with a U missed measured ones by 0.5 eV on average, and was about as often too wide as too narrow.", "r²SCAN+U+rVV10 can choose the wrong magnetic order, or give one to a crystal that really has none."], "caution": "Some of these results are doubtful; see the notes after them.", "structure": {"cell": {"a": 3.859, "c": 22.872}, "sites": [["Ca", "2a", 0, 0, 0], ["Ca", "4e", 0, 0, 0.1554], ["Fe", "4e", 0, 0, 0.4179], ["O", "2b", 0, 0, 0.5], ["O", "8g", 0, 0.5, 0.0932], ["Cl", "4e", 0, 0, 0.2948]], "relaxed_in": "r²SCAN+U+rVV10 (U = 2.5 eV on Fe)", "starting_structure": "a calculated one from the Materials Project", "slab": {"atoms": 120, "thickness_A": 19.0, "surface_cell": {"a": 7.72, "b": 11.76, "gamma": 99.4}}}, "values": {"mean_surface_energy_J_per_m2": null, "ionisation_energy_eV": null, "electron_affinity_eV": null}, "ground_state": {"method": "r²SCAN+U+rVV10", "program": "dft", "energy_above_hull_meV_per_atom": 16, "magnetic_order": "antiferromagnetic"}, "notes_on_the_results": {"notes": ["More than 3.5 Å below the face, neighbouring atoms move 0.5 Å against each other as the slab relaxes, so it may no longer be a piece of this crystal. So its figures are unreliable, and none is given as a value."], "on_the_method": {"known_error": "None applies, since it gives no value."}}, "run_times": {"this_property": ["The learned potential PET-OMat, first guess at the structure, which DFT may not use (24 atoms): 9 s on 4 vCPUs (Intel Xeon).", "The learned potential PET-OMat, screening and relaxations of candidate slabs, 5 runs: from 3.5 min (at most 96 atoms, 1 face) to 12 min (at most 96 atoms, 10 faces) on 16 vCPUs (AMD EPYC), summing to 30 min.", "r²SCAN+U+rVV10 single point, 14 runs (spin-polarised): from 20 s (24 atoms, 42 k-points) to 3.8 min (144 atoms, 6 k-points, cell with vacuum) on 16 vCPUs (AMD EPYC), summing to 23 min.", "r²SCAN+U+rVV10 relaxation in a fixed cell, 8 runs (6 k-points, spin-polarised, cell with vacuum): from 91 s (72 atoms, 6 steps) to 11 min (120 atoms, 15 steps) on 16 vCPUs (AMD EPYC), summing to 37 min.", "r²SCAN+U+rVV10 single point with band energies, 4 runs (6 k-points, bands at 17 k-points, spin-polarised, cell with vacuum): from 5.6 min (120 atoms) to 9.5 min (144 atoms) on 16 vCPUs (AMD EPYC), summing to 29 min.", "r²SCAN+U+rVV10 single point with band energies (24 atoms, 20 k-points, bands at 1 k-point, spin-polarised): 32 s on 4 vCPUs (AMD EPYC).", "HSE06 single point with band energies (24 atoms, 20 k-points, bands at 9 k-points, spin-polarised): 75 s on 16 vCPUs (AMD EPYC).", "HSE06 single point, 2 runs (2 k-points, spin-polarised, cell with vacuum): 2.9 min (72 atoms) and 5.3 min (96 atoms) on 16 vCPUs (AMD EPYC).", "Together these used 34 vCPU-hours.", "These runs were for 4 cuts of its faces together."]}}